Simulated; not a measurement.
{"material": "amorphous SiO₂/largely crystalline HfO₂ with an oxide layer of Th", "family": "dipole layers between amorphous silica and largely crystalline hafnia", "design": {"dopant": "Th", "codopant": null, "share": 50}, "added_cations_1e14_per_cm2": {"Th": 7.26}, "method": "Learned potentials made this structure. NEP89 quenched the two films, and PET-MAD relaxed them, and then, with every mass set to 25 u, melted the middle of the stack at 5000 K, held it at 3200 K for 4.5 ps, cooled it to 1400 K in 9 ps and then to 100 K, and relaxed it. r²SCAN at 500 eV (PAW, Γ point, dipole correction) then relaxed it for up to 12 steps, towards 0.12 eV/Å. Atoms tagged 0 stayed where the potentials put them, and those tagged 2 moved as one body. The undoped stacks' and crystalline oxides' values were calculated beforehand in the DFT code, with the same PAW files. A threshold shift is the vacuum step of a blank, which is the same stack with a layer of HfO₂, less this stack's.", "check_against_measurements": "This method missed its check: for six elements, differences between mean shifts were 0.32 V off, where 0.25 was allowed and predicting no change gives 0.44. That supports a large change's direction, and not its size. The other quantities are unchecked. No measured shift was compared for Th.", "limits": "There is no silicon channel, gate metal or fixed charge, and the layer was put at the interface by hand. The potentials have no explicit long-range electrostatics. PET-MAD's energies favour large dipoles more than r²SCAN's do, so it probably exaggerates differences between layers. The slab's free faces can set its gap. The melt's height is fixed by an assumed volume for each oxide, which the added thickness mostly repeats.", "note": "This is one small glass. Its step scatters from glass to glass by 0.6 to 1.2 V, depending on the layer, so only the mean of many is a prediction. A state's shares are as the DFT code divides it among the atoms, and another division would give other shares.", "zero_of_the_shifts": "The blank only adds HfO₂ to HfO₂, which should shift nothing, yet its vacuum step lies 0.26 ± 0.05 V from that of the stack with no layer, for an unknown cause. So the zero of these shifts is unsure by about that much, and those from the blank were mostly more negative than the measured ones.", "threshold_shift_of_all_cells_V": {"mean": -0.469, "standard_error": 0.066, "cells": 127, "mean_from_the_stack_with_no_layer": -0.197}, "r2SCAN": {"vacuum_step_hafnia_less_silica_eV": -0.725, "slab_gap_eV": 4.283, "highest_filled_state_shares": {"Si": 0.01, "O": 0.94, "Hf": 0.01, "Th": 0.04}, "lowest_empty_state_shares": {"Si": 0.05, "O": 0.51, "Hf": 0.08, "Th": 0.36}, "threshold_shift_V": -1.059, "largest_force_left_eV_per_angstrom": 0.081, "dopants": {"Th": {"effective_coordination_number": 5.6, "oxygen_bond_angstrom": 2.33, "share_of_its_oxygens_on_Si": 0.44, "share_of_its_oxygens_on_Hf": 0.47}}, "Si_O_Si_bridges": 40, "oxygens_on_one_Si": 15, "O_O_bonds": 0}, "structure_from_the_learned_potentials": {"cell_angstrom": [10.5, 10.5, 30.0], "elements": "Si Si Si O O Si O Si O O O O O Si O Si O Si O O O Si O O Si O O O O O Si Si Si O Si Si O Si O O O O Si O Si O O O O O Si Si O O O Si Si O O O Si O O Si O O O O O O O O O O Hf O Hf Hf Hf O O Hf O O O O O O Hf Hf O Hf Hf O O Hf Hf O O Hf Hf Hf O O O Hf O Hf O Hf Hf O O O O O Hf O O Hf O O O O O O O O O O Hf O O O O O Hf O O Hf O O O Hf Th Th Th Th O Th O O Th O O O Th O O O O O O O Th O O O", "tags": "011111111000010101011101111100100011001111100111110000000001000010010111211122221121122112212122121221212111221211121122111121211211222121222221111111111111111111111111", "positions_angstrom": [[6.223, 4.49, 6.627], [5.883, 4.202, 9.688], [8.353, 2.777, 10.89], [5.092, 2.548, 12.667], [5.968, 8.893, 13.326], [0.788, 5.754, 11.022], [0.862, 5.013, 9.587], [9.956, 7.864, 12.418], [9.877, 5.569, 14.942], [4.187, 0.811, 5.976], [7.568, 8.087, 6.078], [6.368, 3.982, 8.155], [7.666, 4.291, 5.879], [2.684, 7.226, 17.686], [9.73, 7.758, 7.559], [4.172, 2.358, 11.34], [4.166, 2.169, 8.17], [4.66, 3.068, 14.159], [9.373, 4.705, 7.813], [8.805, 2.768, 12.424], [3.523, 6.912, 12.516], [3.307, 7.797, 11.279], [4.89, 8.663, 6.431], [2.505, 3.541, 19.004], [7.014, 8.634, 12.134], [5.445, 5.737, 9.687], [6.738, 7.311, 11.218], [6.9, 9.789, 10.976], [3.679, 10.112, 8.27], [10.27, 10.38, 7.287], [7.379, 0.001, 9.577], [9.988, 9.17, 8.3], [6.169, 7.696, 6.887], [6.127, 0.39, 8.452], [5.836, 7.25, 9.882], [4.88, 8.757, 14.582], [9.416, 6.224, 5.529], [9.2, 7.764, 6.024], [7.108, 3.8, 10.649], [9.917, 6.586, 11.349], [1.504, 3.865, 15.436], [10.468, 9.118, 11.4], [1.215, 8.775, 10.468], [8.571, 9.499, 8.978], [10.389, 3.931, 8.826], [4.61, 1.476, 17.146], [7.991, 1.386, 10.117], [4.532, 3.547, 10.316], [1.804, 7.171, 10.592], [5.955, 3.2, 15.129], [9.216, 4.729, 6.183], [3.746, 9.859, 6.65], [6.428, 7.874, 8.51], [5.076, 3.48, 6.021], [2.205, 9.547, 6.109], [0.645, 10.102, 5.953], [0.906, 2.618, 6.284], [0.977, 9.071, 8.921], [0.717, 1.18, 5.481], [4.432, 8.02, 10.18], [3.995, 2.358, 6.55], [5.842, 6.102, 6.588], [2.51, 2.918, 6.158], [4.596, 0.791, 8.933], [4.546, 0.971, 10.525], [0.59, 2.769, 7.904], [10.373, 3.712, 5.607], [2.548, 9.309, 11.256], [10.183, 8.895, 5.258], [5.285, 9.505, 15.951], [4.011, 4.549, 14.248], [3.496, 9.459, 14.036], [9.713, 4.645, 22.92], [7.601, 4.447, 17.26], [7.94, 4.696, 19.288], [1.711, 6.803, 16.486], [0.964, 0.51, 23.213], [6.213, 8.418, 24.309], [2.709, 3.172, 24.312], [6.213, 9.892, 22.92], [0.95, 3.291, 20.98], [9.679, 2.194, 20.669], [6.212, 1.92, 22.727], [1.037, 0.742, 21.036], [4.367, 6.03, 20.999], [4.461, 1.875, 24.685], [0.963, 1.88, 24.685], [4.469, 0.832, 21.124], [6.143, 2.031, 20.645], [9.713, 3.174, 24.312], [2.714, 9.895, 22.926], [9.728, 7.469, 20.514], [6.21, 3.171, 24.311], [3.522, 1.951, 14.641], [0.963, 7.128, 24.685], [9.716, 8.423, 24.314], [8.055, 10.053, 19.278], [2.713, 1.922, 22.726], [4.413, 8.516, 20.331], [4.462, 0.508, 23.211], [4.46, 5.757, 23.205], [9.856, 0.504, 16.142], [6.216, 7.169, 22.723], [4.398, 3.3, 20.779], [7.959, 1.876, 24.683], [0.966, 10.168, 19.214], [8.874, 2.283, 15.683], [2.759, 2.034, 20.644], [7.964, 7.126, 24.678], [0.962, 5.762, 23.209], [6.254, 7.458, 20.471], [0.959, 4.322, 24.738], [8.037, 8.567, 20.788], [9.764, 3.582, 19.067], [8.148, 0.269, 17.242], [4.461, 4.317, 24.733], [0.869, 4.699, 19.572], [0.921, 6.042, 21.077], [9.719, 1.925, 22.728], [2.714, 8.421, 24.312], [0.99, 0.74, 17.224], [6.16, 5.956, 19.051], [1.041, 8.586, 20.65], [6.36, 0.793, 19.026], [7.961, 4.318, 24.734], [7.927, 3.277, 20.784], [9.715, 9.895, 22.925], [7.938, 0.756, 21.06], [9.757, 0.807, 19.244], [6.212, 4.642, 22.92], [2.762, 7.487, 20.688], [8.474, 8.366, 12.821], [4.464, 7.124, 24.678], [2.712, 7.172, 22.725], [9.723, 7.174, 22.726], [2.49, 6.185, 19.0], [7.962, 5.757, 23.207], [9.757, 8.785, 18.787], [2.71, 4.645, 22.923], [7.962, 0.507, 23.212], [4.465, 9.565, 24.736], [7.961, 9.567, 24.737], [0.965, 9.571, 24.742], [4.484, 4.678, 19.331], [4.674, 9.773, 18.121], [6.824, 2.22, 16.983], [9.608, 7.184, 16.484], [10.012, 3.513, 14.224], [6.55, 8.675, 18.813], [5.8, 5.803, 16.271], [4.272, 7.31, 17.492], [9.639, 3.285, 10.061], [2.294, 6.011, 14.255], [2.753, 0.763, 19.05], [2.657, 2.103, 11.834], [2.326, 8.688, 18.342], [2.223, 0.512, 13.315], [4.556, 7.181, 14.868], [9.934, 9.13, 15.627], [9.767, 6.099, 18.938], [0.63, 7.644, 13.475], [7.488, 7.128, 16.217], [7.994, 6.048, 20.94], [1.266, 4.995, 12.339], [2.673, 2.476, 16.865], [6.161, 3.402, 19.052], [0.508, 1.222, 14.435], [4.275, 4.423, 17.308]]}, "structure_after_r2SCAN": {"cell_angstrom": [10.5, 10.5, 30.0], "elements": "Si Si Si O O Si O Si O O O O O Si O Si O Si O O O Si O O Si O O O O O Si Si Si O Si Si O Si O O O O Si O Si O O O O O Si Si O O O Si Si O O O Si O O Si O O O O O O O O O O Hf O Hf Hf Hf O O Hf O O O O O O Hf Hf O Hf Hf O O Hf Hf O O Hf Hf Hf O O O Hf O Hf O Hf Hf O O O O O Hf O O Hf O O O O O O O O O O Hf O O O O O Hf O O Hf O O O Hf Th Th Th Th O Th O O Th O O O Th O O O O O O O Th O O O", "tags": "011111111000010101011101111100100011001111100111110000000001000010010111211122221121122112212122121221212111221211121122111121211211222121222221111111111111111111111111", "positions_angstrom": [[6.223, 4.49, 6.627], [5.871, 4.215, 9.68], [8.331, 2.782, 10.862], [5.117, 2.517, 12.58], [5.982, 8.87, 13.283], [0.793, 5.759, 10.97], [0.883, 5.019, 9.535], [9.977, 7.871, 12.36], [9.991, 5.573, 14.806], [4.187, 0.811, 5.976], [7.568, 8.087, 6.078], [6.368, 3.982, 8.155], [7.666, 4.291, 5.879], [2.699, 7.206, 17.572], [9.73, 7.758, 7.559], [4.147, 2.358, 11.293], [4.166, 2.169, 8.17], [4.672, 3.038, 14.061], [9.373, 4.705, 7.813], [8.749, 2.728, 12.397], [3.544, 6.848, 12.437], [3.319, 7.781, 11.241], [4.89, 8.663, 6.431], [2.519, 3.522, 18.896], [7.036, 8.626, 12.101], [5.414, 5.742, 9.671], [6.762, 7.306, 11.185], [6.918, 9.804, 10.97], [3.679, 10.112, 8.27], [10.27, 10.38, 7.287], [7.38, 0.008, 9.567], [9.988, 9.17, 8.3], [6.169, 7.696, 6.887], [6.127, 0.39, 8.452], [5.834, 7.246, 9.875], [4.877, 8.721, 14.518], [9.416, 6.224, 5.529], [9.2, 7.764, 6.024], [7.102, 3.827, 10.634], [9.926, 6.607, 11.266], [1.529, 3.815, 15.327], [10.463, 9.142, 11.354], [1.223, 8.769, 10.457], [8.571, 9.499, 8.978], [10.389, 3.931, 8.826], [4.63, 1.426, 17.031], [7.983, 1.413, 10.055], [4.516, 3.542, 10.27], [1.813, 7.166, 10.546], [5.975, 3.154, 15.012], [9.216, 4.729, 6.183], [3.746, 9.859, 6.65], [6.428, 7.874, 8.51], [5.076, 3.48, 6.021], [2.205, 9.547, 6.109], [0.645, 10.102, 5.953], [0.906, 2.618, 6.284], [0.977, 9.071, 8.921], [0.717, 1.18, 5.481], [4.445, 8.043, 10.156], [3.995, 2.358, 6.55], [5.842, 6.102, 6.588], [2.51, 2.918, 6.158], [4.596, 0.791, 8.933], [4.522, 0.954, 10.516], [0.59, 2.769, 7.904], [10.373, 3.712, 5.607], [2.561, 9.297, 11.229], [10.183, 8.895, 5.258], [5.293, 9.47, 15.875], [4.02, 4.509, 14.14], [3.501, 9.415, 13.954], [9.719, 4.622, 22.769], [7.624, 4.447, 17.12], [7.951, 4.668, 19.157], [1.712, 6.8, 16.375], [0.97, 0.487, 23.062], [6.219, 8.395, 24.158], [2.715, 3.148, 24.161], [6.219, 9.869, 22.769], [0.951, 3.269, 20.852], [9.685, 2.157, 20.52], [6.218, 1.896, 22.576], [1.034, 0.721, 20.889], [4.365, 5.996, 20.854], [4.467, 1.852, 24.534], [0.968, 1.857, 24.534], [4.478, 0.797, 20.965], [6.156, 2.002, 20.497], [9.718, 3.15, 24.161], [2.72, 9.872, 22.775], [9.743, 7.445, 20.369], [6.215, 3.147, 24.16], [3.544, 1.911, 14.534], [0.968, 7.105, 24.534], [9.722, 8.4, 24.163], [8.068, 10.01, 19.129], [2.719, 1.899, 22.575], [4.424, 8.487, 20.22], [4.468, 0.485, 23.06], [4.466, 5.733, 23.054], [9.871, 0.441, 15.995], [6.222, 7.145, 22.572], [4.412, 3.268, 20.648], [7.964, 1.852, 24.532], [0.973, 10.148, 19.065], [8.89, 2.259, 15.61], [2.766, 2.009, 20.501], [7.969, 7.102, 24.528], [0.968, 5.738, 23.058], [6.266, 7.428, 20.33], [0.964, 4.299, 24.587], [8.056, 8.536, 20.653], [9.771, 3.544, 18.93], [8.152, 0.222, 17.095], [4.467, 4.293, 24.582], [0.873, 4.662, 19.446], [0.926, 6.016, 20.933], [9.724, 1.901, 22.577], [2.719, 8.397, 24.161], [1.006, 0.674, 17.064], [6.169, 5.929, 18.912], [1.047, 8.563, 20.51], [6.395, 0.767, 18.888], [7.967, 4.294, 24.583], [7.939, 3.248, 20.645], [9.721, 9.872, 22.774], [7.96, 0.724, 20.916], [9.765, 0.782, 19.084], [6.218, 4.619, 22.769], [2.765, 7.467, 20.547], [8.497, 8.352, 12.779], [4.47, 7.1, 24.527], [2.717, 7.149, 22.574], [9.729, 7.151, 22.575], [2.485, 6.157, 18.865], [7.967, 5.734, 23.056], [9.77, 8.748, 18.641], [2.715, 4.621, 22.772], [7.968, 0.483, 23.061], [4.47, 9.542, 24.586], [7.967, 9.544, 24.586], [0.971, 9.547, 24.591], [4.498, 4.644, 19.206], [4.677, 9.766, 18.039], [6.86, 2.184, 16.853], [9.594, 7.124, 16.386], [10.028, 3.469, 14.147], [6.55, 8.642, 18.69], [5.814, 5.79, 16.166], [4.283, 7.275, 17.384], [9.641, 3.31, 10.072], [2.288, 5.971, 14.188], [2.745, 0.746, 18.911], [2.633, 2.121, 11.781], [2.352, 8.668, 18.227], [2.23, 0.477, 13.244], [4.54, 7.148, 14.78], [9.961, 9.068, 15.509], [9.765, 6.066, 18.794], [0.701, 7.653, 13.351], [7.496, 7.087, 15.976], [8.0, 6.017, 20.8], [1.238, 4.969, 12.275], [2.719, 2.474, 16.748], [6.179, 3.381, 18.924], [0.452, 1.187, 14.287], [4.275, 4.375, 17.18]]}, "run_times": ["melt and quench of 2 cells with the learned potential PET-MAD, 64 runs (168 atoms): 2,776 to 5,001 s each on 4 vCPUs (AMD EPYC, Intel Xeon).", "r²SCAN relaxation, 127 runs (168 atoms): 162 to 802 s each on 16 vCPUs (AMD EPYC, Intel Xeon).", "HSE06 single point, 4 runs (168 atoms): 509 to 933 s each on 16 vCPUs (AMD EPYC, Intel Xeon)."]}